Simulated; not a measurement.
{"formula": "CaTi4O8", "space_group": "P-1", "property": "magnetic ground state among collinear orders", "method": {"name": "r²SCAN+U (U = 1.4 eV on Ti)", "program": "dft", "known_error": "On oxides and halides with a U in our tests, it told rightly whether a magnet has a net moment or is an antiferromagnet in 158 of 184, missed measured ordered moments by 0.3 μB on average, and gave an order to 10 of 11 that really have none. Its competing phases and elements may have used one too. Put on one zero, their energies agreed within 0.13 meV per atom in nine of ten, but about one magnetic run in fifty ended in another state."}, "notes": ["The moments are spins alone, and a site's is that within a sphere whose radius is about 0.4 of its atom's shortest bond.", "A label such as Ti2 counts that element's sites, in the structure's order.", "A U can give moments to a compound with one d electron that really has none, as it does the metal SrVO₃, and VO₂, whose ions really pair.", "With a U, an order of the d orbitals can distort a crystal far more than it really does."], "caution": "Some of these results are doubtful; see the notes after them.", "structure": {"cell": {"a": 5.997, "b": 6.018, "c": 6.263, "alpha": 61.53, "beta": 77.96, "gamma": 60.61}, "sites": [["Ca", "1a", 0, 0, 0], ["Ti", "2i", 0.0105, 0.7138, 0.5636], ["Ti", "2i", 0.4983, 0.2478, 0.5059], ["O", "2i", 0.1543, 0.3153, 0.695], ["O", "2i", 0.1563, 0.8399, 0.6918], ["O", "2i", 0.303, 0.6902, 0.3324], ["O", "2i", 0.32, 0.1929, 0.3149]], "relaxed_in": "r²SCAN+U (U = 1.4 eV on Ti)", "starting_structure": "a calculated one from the Alexandria database"}, "values": {"magnetic_order": "antiferromagnetic", "kind_of_order_is_decided_in_this_method": true, "net_moment_μB_per_formula_unit": 0.0, "site_moments_μB": {"Ti2": [0.65, -0.65], "Ti1": [0.03, -0.03]}, "list_of_orders_from_another_structure_or_filling": [{"order": "parallel spins", "energy_meV_per_magnetic_atom": 0}, {"order": "spins opposed in none of the Ti–Ti pairs at 3.00 Å, none at 5.20 Å and all at 5.52 Å", "energy_meV_per_magnetic_atom": 0.0}, {"order": "spins opposed in none of the Ti–Ti pairs at 3.00 Å, all at 5.20 Å and none at 5.52 Å", "energy_meV_per_magnetic_atom": 3.1}, {"order": "spins opposed in none of the Ti–Ti pairs at 3.00 Å, all at 5.20 Å and half at 5.52 Å", "energy_meV_per_magnetic_atom": 3.1}, {"order": "spins opposed in all of the Ti–Ti pairs at 3.00 Å, none at 5.20 Å and none at 5.52 Å", "energy_meV_per_magnetic_atom": 6.3}, {"order": "the ground state's order (spins opposed in all of the Ti–Ti pairs at 3.00 Å, all at 5.20 Å and all at 5.52 Å)", "energy_meV_per_magnetic_atom": 8.4}]}, "ground_state": {"method": "r²SCAN+U", "program": "dft", "energy_above_hull_meV_per_atom": 76}, "notes_on_the_results": {"notes": ["By their coarse meshes of k-points, the list's energies can be several meV off.", "The runs in the list of orders had another structure, spin state or filling of the orbitals than the ground state, so their energies don't measure the coupling of its spins.", "The crystal's relaxation began in space group C2/m with 13 atoms in the primitive cell, and didn't keep that symmetry.", "Spins are opposed in all of the Ti2–Ti2 pairs at 3.01 Å. The spins form alternating (011) layers, 2.4 Å apart.", "This is the lowest state found from 13 collinear starts. The list's distances and energies, per magnetic atom, are from rougher runs with fewer k-points, on the structure to which parallel spins first relaxed. With the two compared states relaxed and with the full k-points, this state lies 3.3 meV per magnetic atom below parallel spins. The list leaves out further states, from +3.2 up. The atoms that count as magnetic here are half of the Ti.", "This order ends lower than in the list, after a relaxation that shifts atoms by up to 0.07 Å.", "Parallel spins gain 21 meV per magnetic atom by a distortion that changes the crystal's symmetry, to which an opposed order led, and the comparison allows for that.", "The electrons with a U may settle in several states, and this is the lowest that a search found in this cell. The orbitals with a U have less symmetry than the starting structure, and the atoms were free to follow. A run that starts from free atoms' orbitals, with high parallel spins, ends instead in another insulating state. Before DFT's relaxation, which may have begun from a structure that a learned potential had relaxed, that lies 3 meV per atom above the lowest state that a search of the orbitals finds."]}}